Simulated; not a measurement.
{"formula": "YNi4Cu8", "space_group": "I4/mmm", "property": "electric field gradients and quadrupole couplings", "method": {"name": "r²SCAN", "program": "our DFT code", "known_error": "In our tests on 74 crystals, 83 quadrupole couplings of various elements lay typically 10% from the measured ones, and within 25% four times in five, though small ones can be far off."}, "notes": ["The gradients are for atoms at rest. Vzz is the tensor's principal value of largest size. A coupling is the size of eQVzz/h, for the isotope's tabulated quadrupole moment Q (Stone, IAEA, INDC(NDS)-0833, 2021). A site's number counts its element's sites in the structure's order.", "The gradient at Ni is less sure than the known error says. In our repeats of gradients over 0.3 × 10²¹ V/m² that passed our other checks, our DFT code's and VASP's sizes differed by over a quarter at 17 of 48 sites of Ni and 12 of 44 of Ir, against 4% of all others."], "caution": "Some of these results are doubtful; see the notes after them.", "structure": {"cell": {"a": 8.255, "c": 4.751}, "sites": [["Y", "2a", 0, 0, 0], ["Ni", "8f", 0.25, 0.25, 0.25], ["Cu", "8i", 0.3521, 0, 0], ["Cu", "8j", 0.2759, 0.5, 0]], "relaxed_in": "r²SCAN", "starting_structure": "a calculated one from the Alexandria database"}, "values": {"sites": {"Y": {"Vzz_1e21_V_per_m2": 1.88, "asymmetry": 0.0}, "Ni": {"Vzz_1e21_V_per_m2": -2.57, "asymmetry": 0.73, "isotope": "61Ni", "quadrupole_coupling_size_MHz": 10.1, "highest_NQR_line_MHz": 5.46}, "Cu1": {"Vzz_1e21_V_per_m2": 2.83, "asymmetry": 0.92, "Vzz_axis": "at right angles to c (towards a neighbouring Cu)", "isotope": "63Cu", "quadrupole_coupling_size_MHz": 15.1, "highest_NQR_line_MHz": 8.53}, "Cu2": {"Vzz_1e21_V_per_m2": -4.25, "asymmetry": 0.04, "Vzz_axis": "at right angles to c", "isotope": "63Cu", "quadrupole_coupling_size_MHz": 22.6, "highest_NQR_line_MHz": 11.3}}}, "ground_state": {"method": "r²SCAN", "program": "our DFT code", "energy_above_hull_meV_per_atom": 35, "magnetic_order": "none"}, "notes_on_the_results": {"notes": ["By Löwdin's projections, Cu1's d orbitals hold 9.77 electrons, and dxy + dx²−y² − (dxz + dyz)/2 − dz² is −0.01, with z along the axis of Vzz; Cu2's d orbitals hold 9.75 electrons, and dxy + dx²−y² − (dxz + dyz)/2 − dz² is +0.03, with z along the axis of Vzz. These counts move charge from anions to cations, so they compare only between sites with like neighbours, and to about 0.03 electron. A positive imbalance makes Vzz more positive, but uneven p orbitals, which aren't counted, often outweigh it.", "At Y and Ni, a coarser mesh of k-points may change the gradient by up to a quarter, or by 0.04 × 10²¹ V/m² where it is small.", "Where the asymmetry is near 1, Vzz's sign and axis say little."]}, "run_times": {"this_property": ["Our DFT code, r²SCAN single point with electric field gradients (13 atoms, 1,215 k-points): 13 s on 16 vCPUs (AMD EPYC).", "Our DFT code, r²SCAN single point with electric field gradients (13 atoms, 648 k-points): 53 s on 4 vCPUs (Intel Xeon).", "Our DFT code, r²SCAN single point (13 atoms, 648 k-points): 42 s on 4 vCPUs (AMD EPYC).", "Together these used 9.8 vCPU-minutes."]}}